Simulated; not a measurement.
{"formula": "SrAg2SiSeS3", "space_group": "P1", "property": "spin–orbit splittings at the band edges", "method": {"name": "r²SCAN with spin–orbit coupling", "program": "dft", "known_error": "In our tests on 11 semiconductors with no atom heavier than tellurium, r²SCAN's split-off energies were typically 5% under the measured ones (in Carrier and Wei, arXiv:cond-mat/0403409), while its gaps are usually too narrow, and its spin splittings have had only one test against measurement (Sakano et al., arXiv:1205.3005)."}, "notes": ["The bands, and so the gap, were made self-consistent with spin–orbit coupling, with no atom moved.", "Coordinates of k are in the reciprocal axes of the conventional cell.", "The remaining notes are on the crystal's structure and ground state.", "r²SCAN puts Cu's and Ag's filled d levels too high, so such a compound's gap is typically 0.6 to 1.1 eV too narrow, and can close."], "values": {"r²SCAN_gap_without_the_coupling_eV": 1.0, "r²SCAN_gap_with_the_coupling_eV": 1.0, "valence_top_at": "zone-boundary point k = (0.5, −0.5, 0.5)", "conduction_bottom_at": "Γ", "valence_spin_splitting_meV": 0, "valence_spin_splitting_coefficient_α_eV_Å": "under 0.05", "conduction_spin_splitting_meV": 0, "conduction_spin_splitting_coefficient_α_eV_Å": 0.05}, "structure": {"cell": {"a": 6.167, "b": 6.19, "c": 6.189, "alpha": 111.87, "beta": 102.84, "gamma": 112.93}, "sites": [["Ag", "1a", 0, 0, 0], ["Ag", "1a", 0.4114, -0.0004, 0.3831], ["Sr", "1a", 0.2029, 0.5058, 0.6864], ["Si", "1a", 0.688, 0.4887, 0.1705], ["Se", "1a", 0.0402, 0.8768, 0.5289], ["S", "1a", 0.352, 0.493, 0.2], ["S", "1a", 0.6769, 0.1353, 0.1571], ["S", "1a", 0.7204, 0.4972, 0.838]], "relaxed_in": "r²SCAN", "starting_structure": "a calculated one from the Open Quantum Materials Database"}, "ground_state": {"method": "r²SCAN", "program": "dft", "energy_above_hull_meV_per_atom": 16, "magnetic_order": "none"}, "notes_on_the_results": {"notes": ["Without the coupling, neither edge is a threefold level that lies clear of the other bands, so no split-off energy is given.", "Spins at the valence edge: the band's two branches lie within 1 meV of each other. Near the zone-boundary point k = (0.5, −0.5, 0.5) they have no splitting that is linear in k, or one with a coefficient under 0.05 eV Å. The fit gives about 0.046, which is too small to be resolved here.", "Spins at the conduction edge: the band's two branches lie within 1 meV of each other. Near Γ they part by 2αk, with a linear coefficient α of 0.05 eV Å roughly along [3 2 1], under 0.05 roughly along [0 2 1], and next to nothing at right angles to both. The spins mix Rashba's pattern with Dresselhaus's. Their component along any one axis makes up at most 70% of their squared length, with each direction of k weighted by its splitting squared. Rashba's pattern makes up 61% of the spins' squared length, with the same weights."]}, "run_times": {"this_property": ["r²SCAN+SOC single point with band energies (8 atoms, 4×4×4 k-mesh, with a search for the band edges over many further k-points): 34 s on 16 vCPUs (AMD EPYC)."]}}